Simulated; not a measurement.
{"formula": "CuGaO2", "space_group": "Pna2_1", "property": "elastic stiffness", "method": {"name": "r²SCAN, from the stresses under strains of about 1% with the atoms relaxed, at 0 K", "program": "dft", "known_error": "In our tests of r²SCAN on semiconductors and insulators without moments, the bulk modulus was typically 6% from the measured one (167 crystals), and the shear modulus 4%, mostly too high (57)."}, "notes": ["The constants are the independent ones, in Voigt's notation, with x along a and y in the plane of a and b.", "The remaining notes are on the crystal's structure and ground state.", "r²SCAN binds monovalent Cu in oxides too weakly against divalent Cu and the metal, by about 0.1 eV for each Cu atom in our test against measurement. So it makes Cu₂O unstable against CuO and Cu, though the real one is stable.", "r²SCAN puts Cu's and Ag's filled d levels too high, so such a compound's gap is typically 0.8 to 1.5 eV too narrow, and can close."], "caution": "Some of these results are doubtful; see the notes after them.", "values": {"bulk_modulus_GPa": null, "shear_modulus_GPa": null, "young_modulus_GPa": null, "poisson_ratio": null, "elastically_stable": null, "elastic_constants_GPa": {"C11": 85.7, "C12": 62.0, "C13": 21.3, "C22": 249, "C23": 49.7, "C33": 92.1, "C44": 0.4, "C55": 12.1, "C66": 7.2}, "density_g_per_cm3": 5.76}, "measured": ["Measured on CuGaO2 (R-3m): density 6.034 g/cm³ (X-ray)."], "structure": {"cell": {"a": 5.5, "b": 6.618, "c": 5.236}, "sites": [["Cu", "4a", 0.0133, 0.1201, 0], ["Ga", "4a", 0.0799, 0.6229, -0.0384], ["O", "4a", 0.0584, 0.6032, 0.6083], ["O", "4a", 0.1001, 0.1548, 0.5669]], "relaxed_in": "r²SCAN", "starting_structure": "a calculated one from the Materials Project"}, "ground_state": {"method": "r²SCAN", "program": "dft", "energy_above_hull_meV_per_atom": 174, "magnetic_order": "none"}, "notes_on_the_results": {"notes": ["Hill's mean would give a bulk modulus of 66.0 GPa and a shear modulus of 12.6 GPa. Those may be far off, and don't count as results, since the strain ε₄ costs too little to tell whether the crystal is mechanically stable.", "The remaining notes are on the crystal's structure and ground state.", "The crystal lies 174 meV per atom above another structure of this formula, one from the Materials Project in space group R-3m."]}, "run_times": {"this_property": ["r²SCAN relaxation in a fixed cell for the elastic constants, 7 runs (16 atoms, 256 k-points): from 24 s (3 steps) to 63 s (6 steps) on 16 vCPUs, summing to 5.6 min."]}}